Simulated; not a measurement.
{"formula": "Ag2BeSnS4", "space_group": "I-4", "property": "point defect", "of": {"defect": "Tm on Ag's site", "site": ["Ag", "2c", 0, 0.5, 0.25]}, "method": {"name": "HSE06 supercell at one k-point, with the atoms held where r²SCAN left them after a search in PBEsol, and corrected for its size, with the 4f electrons of Tm held in the core, as many as Tm³⁺ has", "program": "VASP 6.6.1, with our DFT code for the band gap and the permittivities, and pydefect 0.10.1 for the correction", "known_error": "This sort of defect wasn't checked systematically, but donors' levels deeper than 0.1 eV were 0.3 eV from measured ones on average, and anion vacancies' 0.5 eV; any level at which the 4f shell of Tm gains or loses an electron is missing, and so is any charge that needs one."}, "notes": ["Charges from +2 to 0 were calculated, in a supercell of 48 atoms whose images lie 10.4 Å apart. There, at one mean-value k-point, away from Γ, VASP relaxed twelve defect structures with PBEsol, and then, with r²SCAN, the best at each charge that the defect held. A relaxation stops, often at its first step in the second functional, once it is predicted to gain under 4 meV more in the first or 8 meV in the second, and that gain is counted. One that runs out of steps may have up to 50 meV left. The size correction (after Kumagai and Oba) uses a static permittivity of 9.5 to 9.7 by axis. Of two sites it is on the one that is lowest at a charge of +2, by 0.14 eV in PBEsol. Its other charges were started only there, and on another site its levels may differ.", "VASP then ran HSE06 on four of the defect's structures and on the perfect cell, with the atoms held. Those are the states that were stable in r²SCAN or might become so, and the hybrid hasn't tested any other charge. The valence-band top is the perfect cell's highest level, moved by r²SCAN's step from its k-point to the true top, and the gap of 2.1 eV is HSE06's by our DFT code. These values leave out spin–orbit coupling, which hardly changes the ground state's gap.", "Only the nearest neighbours are listed, so longer bonds may be left out.", "The remaining notes are on the crystal's structure and ground state.", "r²SCAN puts Cu's and Ag's filled d levels too high, so such a compound's gap is typically 0.6 to 1.1 eV too narrow, and can close."], "caution": "Some of these results are doubtful; see the notes after them.", "values": {"host_band_gap_eV": 2.08, "stable_charges": null, "transition_levels": [{"charges": "+2/0", "above_valence_band_eV": null, "below_conduction_band_eV": null}]}, "structure": {"cell": {"a": 5.734, "c": 10.32}, "sites": [["Ag", "2a", 0, 0, 0], ["Ag", "2c", 0, 0.5, 0.25], ["Be", "2b", 0, 0, 0.5], ["Sn", "2d", 0, 0.5, 0.75], ["S", "8g", 0.2079, 0.2273, 0.6133]], "relaxed_in": "r²SCAN", "starting_structure": "a calculated one from the Alexandria database"}, "ground_state": {"method": "r²SCAN", "program": "our DFT code", "energy_above_hull_meV_per_atom": 2, "magnetic_order": "none"}, "notes_on_the_results": {"notes": ["As the Fermi level rises through the gap, the defect's charge seems to go from +2 to 0. (+2/0) isn't settled: at a charge of +1, the study in r²SCAN, with self-interaction taken out, traps its electron, and the hybrid binds it less than that study does, and by under 0.6 eV if at all, on a structure from that study. Whatever that state's energy, the charges +2 and 0 cross 1.66 eV above the valence-band top and 0.41 eV below the conduction-band bottom. The charge of 0 may not be stable at all, since the state at a charge of +1 may lie lower. No negative state was found to be stable in the gap.", "Counting from the valence-band top, the study from r²SCAN's energies, in the same gap, has (+2/+1) at 1.34 eV; (+1/0) unsettled at 1.81 eV. That study's energy at a charge of +1 isn't plain r²SCAN's, whose self-interaction tends to spread a carrier. The trapped electron's energy is taken from its orbital, as calculated in the same structure without that carrier. Not all of that study's levels are settled.", "At a charge of +2, it has 4 S at 2.59 Å, where Ag had 4 S at 2.55 Å. At a charge of 0, it has 4 S at 2.44 to 2.61 Å, where Ag had 4 S at 2.55 Å, and lies 0.4 Å off the site, and one S atom has moved 0.7 Å off its site.", "With self-interaction taken out, the study in r²SCAN traps an electron 0.74 eV from the conduction-band bottom, at a charge of +1. Methods can differ by half an eV or more on such a carrier, even on one structure.", "The 4f electrons of Tm are held in the core, so any band edge, level or trapping that they would bring is left out. No run was made at a negative charge, since the search stops where PBEsol shows no level of the defect's own for more electrons, so such a state isn't ruled out.", "These further numbers aren't settled. A state at a charge of +1 isn't counted, since a carrier is bound less than in r²SCAN with its self-interaction taken out. If it is counted, then by HSE06's own states, at +2, +1 and 0, the metastable (+2/+1) lies 0.38 eV below the conduction-band bottom."]}, "run_times": {"this_property": ["Our DFT code, r²SCAN single point (8 atoms, 4×4×4 k-mesh): 7 s on 4 vCPUs (AMD EPYC).", "Our DFT code, HSE06 single point with band energies (8 atoms, 5×5×5 k-mesh, bands at 3 k-points): 65 s on 16 vCPUs (AMD EPYC).", "Our DFT code, r²SCAN single point with band energies (8 atoms, 5×5×5 k-mesh, bands at 4 k-points): 8 s on 4 vCPUs (AMD EPYC).", "Our DFT code, r²SCAN DFPT Γ-point phonons, permittivity and Born charges with their ground state (8 atoms, 128 k-points, further k-points of its own for the field's response): 47 s on 16 vCPUs (AMD EPYC).", "pydefect, finite-size charge corrections, 15 runs: 2 to 3 s each on 4 vCPUs (AMD EPYC), summing to 32 s.", "Its runs, timed or not, include those on the perfect crystal, and the semilocal search for the defect's structures."]}}